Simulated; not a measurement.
{"formula": "CaNiCoF6", "space_group": "P4_2nm", "property": "magnetic ordering temperature, exchange couplings and magnons", "method": {"name": "r²SCAN+U (U = 2.4 eV on Ni and 2.3 eV on Co) fit to collinear orders' energies, with a classical Monte Carlo", "program": "The DFT code and UppASD 6.0.2", "known_error": "On oxides and fluorides with a U it was mostly too low, and came within a quarter of the measured ordering temperature for 7 of 9 in our first test but only 1 of 11 in a second, where it gave 0.1 to 2 times the measured one, and it was far too high for a ferromagnetic iodide."}, "notes": ["The couplings are from the energies of collinear orders, with the relaxed crystal held. 12 runs were made, in cells of up to 36 atoms. The k-meshes have 32 to 75 points.", "In a ferrimagnet the Curie–Weiss temperature describes only the susceptibility far above the transition, and says little about the transition itself.", "The Curie–Weiss temperature is much rougher than an ordering temperature, and can have the wrong sign where couplings compete.", "A coupling's neighbours are the number of such pairs that an atom of its first site has, on average.", "With a U the couplings and magnons may still be too strong. Classical spins order too low, which can hide that in the temperature.", "The remaining notes are on the crystal's structure and ground state.", "In our tests on five chlorides and bromides, the gap in r²SCAN with a U was up to 1.5 eV too narrow. We have tested no fluoride, whose gap may be several eV too narrow.", "r²SCAN+U can choose the wrong magnetic order, or give one to a crystal that really has none."], "structure": {"cell": {"a": 4.86, "c": 9.736}, "sites": [["Ca", "2a", 0, 0, 0], ["Ni", "2a", 0, 0, 0.3329], ["Co", "2a", 0, 0, 0.6681], ["F", "4c", 0.1794, 0.1794, 0.4978], ["F", "4c", 0.2036, 0.2036, 0.1806], ["F", "4c", 0.2072, 0.2072, 0.8228]], "relaxed_in": "r²SCAN+U (U = 2.4 eV on Ni and 2.3 eV on Co)", "starting_structure": "a calculated one from the Alexandria database"}, "values": {"curie_temperature_K": 44, "mean_field_temperature_K": 68, "curie_weiss_temperature_K": -62, "model_keeps_the_order": true, "magnon_bandwidth_meV": 17, "spin_wave_stiffness_meV_Å2": 136, "exchange_stiffness_pJ_per_m": 0.47, "mean_spins_with_what_they_induce_μB": {"Ni": 2.0, "Co": 3.0}, "chief_couplings": [{"pair": "Ni–Co", "distance_Å": 3.26, "neighbours": 1, "spins": "opposed", "J_meV": -1.71}, {"pair": "Ni–Co", "distance_Å": 3.79, "neighbours": 2, "spins": "opposed", "J_meV": -4.63}, {"pair": "Ni–Co", "distance_Å": 3.79, "neighbours": 2, "spins": "opposed", "J_meV": -3.24}, {"pair": "Ni–Co", "distance_Å": 5.85, "neighbours": 4, "spins": "opposed", "J_meV": -0.01}]}, "ground_state": {"method": "r²SCAN+U", "program": "dft", "energy_above_hull_meV_per_atom": 45, "magnetic_order": "ferrimagnetic"}, "notes_on_the_results": {"notes": ["They are fitted to E = −Σ J e·e over pairs of unit vectors, so a positive J favours parallel spins. There are 7 couplings, out to 6.0 Å, which take in those of longer bonds. Of the couplings, 3 are too small to tell from none, and taken as none. The fit misses the energies by 0.02 meV per spin, where those energies span 18 meV per spin.", "All of one atom's couplings add up to: Ni +17.5, Co +17.5 meV. In such a sum each counts as positive where it favours this order. In the model, parallel spins lie 17 meV per spin above this order, with the structure held.", "In the model this order is stable against every small turn, so no spiral, canting or other order lies lower.", "The magnons are from linear spin-wave theory without anisotropy. Their stiffness is the geometric mean of three principal values that run from 74 to 180 meV Å².", "With the same couplings, quantum spins that all had one S would have mean-field and Curie–Weiss temperatures (S + 1)/S times as large as these classical ones. But the model's moments differ in size, and if the real spins do too, no such factor holds."]}, "run_times": {"this_property": ["r²SCAN+U single point, 11 runs (spin-polarised): from 42 s (18 atoms, 75 k-points) to 1.9 min (36 atoms, 32 k-points) on 4 vCPUs (AMD EPYC), summing to 15 min.", "r²SCAN+U single point (36 atoms, 32 k-points, spin-polarised): 28 s on 16 vCPUs (AMD EPYC).", "UppASD, classical Heisenberg Monte Carlo temperature scan with the model's ground state and spin waves (4 spins and 18 couplings per cell, supercells of some thousands of spins): 16 s on 16 vCPUs (Intel Xeon).", "Together these used 71 vCPU-minutes."]}}